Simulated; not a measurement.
{"formula": "Sc6RuAs2", "space_group": "P-62m", "property": "a calculation that gave no result", "of": {"calculation": "magnetocrystalline anisotropy", "settings": {"functional": "r2SCAN", "self-consistent": false}}, "method": {"name": "magnetocrystalline anisotropy, for the crystal as relaxed in r²SCAN", "program": "dft"}, "caution": "The crystal's structure or ground state is in some doubt; see the notes after the results.", "structure": {"cell": {"a": 7.337, "c": 3.889}, "sites": [["Sc", "3f", 0.406, 0, 0], ["Sc", "3g", 0.7546, 0, 0.5], ["Ru", "1a", 0, 0, 0], ["As", "2d", "1/3", "2/3", 0.5]], "relaxed_in": "r²SCAN", "starting_structure": "a calculated one from the Open Quantum Materials Database"}, "ground_state": {"method": "r²SCAN", "program": "dft", "energy_above_hull_meV_per_atom": 18, "magnetic_order": "ferromagnetic", "kind_of_order_is_decided_in_this_method": false}, "notes_on_the_results": {"notes": ["The anisotropy is not settled, since the spins' response to spin–orbit coupling could not be solved.", "The remaining notes are on the crystal's structure and ground state.", "The magnetic order is undecided, since the lowest states are too close to rank with confidence. DFT often gives a metal weak moments that the real one lacks, so this one's may not be real.", "In its magnetic order, a distortion shifts atoms by up to 0.08 Å, which is averaged out in the structure that is given."]}, "run_times": {"this_calculation": ["r²SCAN single point with force-theorem magnetic anisotropy, stopped by an error (9 atoms, 250 k-points, spin-polarised): 54 s on 16 vCPUs (AMD EPYC)."]}}